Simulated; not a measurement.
{"film": "amorphous In–Ga–Zn oxide (In:Ga:Zn = 3:1:1)", "defect": "an oxygen vacancy", "method": "Plane-wave PAW DFT in VASP 6.6.1, with the potentials In_d, Ga_d_GW, Zn, O and H, at 450 eV, in a periodic amorphous cell of about 72 metal atoms, made self-consistent at the one k-point (¼, ¼, ¼). Each run begins with a rough one in PBEsol, which in a charged cell gives a BRMIX warning, as it starts from neutral atoms. Every run is a single point at a structure that r²SCAN relaxed in our DFT code, in a cell that a learned potential had quenched. A defect's structure is a minimum from a search about one site. It needn't be the lowest there, nor its charge the stable one. The cell has one defect for about 100 O, and a uniform background cancels any charge. Its O are matched to the perfect film's by the least movement, which also names any vacant site, and a distance from the defect is from the nearest of that site and its H. The O K edge is the absorption of X-rays by one O's 1s electron, in the dipole approximation, as the mean of three polarisations. The cell is made self-consistent, without spin, with a whole 1s electron or half of one taken from that O and from the cell, in the meta-GGA r²SCAN or LAK. With that density held, the empty levels are found at four special k-points. A line's energy is its level, plus the cost in total energy of the whole hole in the same functional, plus one constant for each method, which puts crystalline ZnO's highest peak at 537.6 eV, the median of seven published spectra, which span 1.1 eV. Lines are Gaussians, 1 eV wide at half height, and there are no vibrations or excitations of a second electron. Everything is for 528 to 548 eV. The edge is where the cross-section first reaches 0.25 Mb, the mean energy is weighted by it, and a peak is a maximum that stands out by 3% of the highest. An initial-state shift is the depth of r²SCAN's 1s level with no hole, less the mean in the perfect cell. For that, the levels of the half of the atoms that lie furthest from the defect are aligned with the perfect cell's. The O is the hydroxyl's, or at a vacancy the one within 4 Å whose level the vacancy changes most, up or down. It's compared with the O at the same site of the perfect film. A film's spectrum would be the mean over all its O. In, Ga and Zn count as bonded to O within 2.65, 2.35 and 2.5 Å, and to H within 2.45, 2.2 and 2.25, and H to O within 1.3.", "film's_making": "The film is modelled by 8 cubic, periodic and stoichiometric cells of 168 atoms, with no surface and no hydrogen of their own. A learned potential cooled each from a melt, at 10 K/ps from 1,900 to 700 K, at no pressure. r²SCAN relaxed the cells to zero pressure, though a cube keeps a shear stress of about 1 GPa, and aged them: it put a vacancy (neutral, and +2) or a proton at each O, or a hydride beside each metal atom, relaxed, undid that and relaxed again, and kept any form that was over 0.04 eV lower with no O–O or metal–metal bond. A wider search can still find lower ones. A sputtered or ALD film isn't made so, and its structure may differ.", "known_errors": "At three sites in r²SCAN with a whole hole, a 3×3×3 mesh in place of the four k-points changed the cross-section by 1% on average, and moved the edge and peaks by at most 0.1 eV, though a faint peak can come or go. No larger cell was tried, and no second code has repeated a spectrum.", "lab_check": "Six measured peaks of crystalline β-Ga₂O₃, In₂O₃ and Mg(OH)₂ were compared with our nearest ones. On the scale that we had fixed beforehand, from the highest peaks of ZnO and MgO, r²SCAN's with a whole hole were 1.0 eV off on average, or 30% of the peaks' spacing, which misses our bar of 15%. That matched different peaks of MgO, so after seeing the spectra we set the scale here on ZnO alone. On it the miss is 0.5 eV (15%) with a whole hole in either functional, which is no fresh test. Half a hole does as well on the oxides, but gives no separate first peak in the hydroxide. The heights weren't checked, and we found no measured spectrum of a film like these or of a defect.", "series": "O K edges: oxygen vacancies in amorphous In–Ga–Zn oxide (In:Ga:Zn = 3:1:1)", "cell": {"name": "cell 5, site 117", "atoms_with_no_defect": "In42 Ga14 Zn14 O98", "side_Å": 13.07, "film's_density_g/cm³": 6.27}, "charge": "0", "metals_about_the_vacant_site_in_the_perfect_film": "In3", "atoms_within_4_Å_of_the_defect_or_described_below,_by_their_numbers_in_this_cell,_xyz_in_Å": "the vacant site: 0.00 0.00 0.00; In 3: -1.42 0.71 0.55; In 28: 1.53 1.10 0.12; In 12: 0.74 -1.87 0.04; O 103: -1.75 1.41 -1.50; O 135: 0.79 -1.37 -2.23; O 157: 2.75 -0.69 -0.52; O 70: 1.83 0.80 2.12; O 100: -2.81 -0.88 -0.01; O 98: -0.93 -2.58 1.34; O 123: 0.48 3.10 0.04; O 86: -1.85 0.08 2.54; O 115: 1.66 -2.17 2.00; In 7: -2.88 -0.53 -2.04; O 147: -1.91 2.56 1.68; Zn 56: -1.12 3.31 -1.12; Ga 54: -2.26 -1.65 2.41; In 10: -0.03 0.09 -3.77; O 73: 2.83 2.20 -1.18; Ga 43: 2.70 -1.40 -2.30", "about_this_form": ["In r²SCAN this form's highest filled level lies 0.3 to 0.7 eV under the conduction edge. "], "O": "atom 135", "is": "the most changed O within 4 Å", "neighbours_(and_how_many_O_each_metal_has)": "Ga at 1.91 Å (4 O), Zn at 2.05 Å (4 O), In at 2.27 Å (5 O), In at 2.32 Å (5 O)", "from_the_defect_Å": 2.73, "in_the_perfect_film": "Ga at 1.89 Å (4 O), Zn at 2.03 Å (4 O), In at 2.23 Å (5 O), In at 2.39 Å (6 O)", "moved_from_there_Å": 0.14, "initial-state_shift_in_r²SCAN_eV": 0.5, "of_which_the_change_from_the_perfect_film_eV": 0.29, "absorption_in_the_perfect_film": {"cross-section_in_Mb_at_every_0.5_eV_from_528_eV": {"r²SCAN, whole hole": "0.00 0.00 0.00 0.00 0.00 0.01 0.04 0.16 0.42 0.78 0.92 0.88 0.92 0.84 0.70 0.69 0.61 0.50 0.55 0.75 0.82 0.77 0.74 0.70 0.63 0.54 0.53 0.55 0.55 0.52 0.45 0.37 0.33 0.32 0.31 0.27 0.27 0.29 0.32 0.32 0.30", "r²SCAN, half a hole": "0.00 0.00 0.00 0.00 0.01 0.04 0.10 0.23 0.44 0.72 0.91 0.94 0.92 0.85 0.85 0.79 0.65 0.61 0.73 0.84 0.87 0.90 0.92 0.92 0.82 0.72 0.67 0.67 0.72 0.67 0.54 0.46 0.43 0.39 0.34 0.32 0.34 0.37 0.37 0.36 0.35", "LAK, whole hole": "0.00 0.00 0.00 0.00 0.00 0.01 0.05 0.19 0.48 0.81 0.88 0.82 0.90 0.80 0.67 0.67 0.59 0.48 0.54 0.71 0.76 0.73 0.72 0.69 0.61 0.53 0.52 0.55 0.54 0.52 0.45 0.36 0.31 0.31 0.30 0.27 0.26 0.28 0.31 0.31 0.30"}, "peaks_in_eV_(and_Mb)": {"r²SCAN, whole hole": "533.0 (0.92), 534.1 (0.93), 537.9 (0.82)", "r²SCAN, half a hole": "533.6 (0.94), 539.2 (0.93), 542.1 (0.72)", "LAK, whole hole": "532.8 (0.89), 534.0 (0.90), 537.9 (0.77), 541.6 (0.55)"}, "edge_eV": {"r²SCAN, whole hole": 531.71, "r²SCAN, half a hole": 531.57, "LAK, whole hole": 531.63}, "mean_energy_eV": {"r²SCAN, whole hole": 538.4, "r²SCAN, half a hole": 538.63, "LAK, whole hole": 538.37}}, "absorption_with_the_defect": {"cross-section_in_Mb_at_every_0.5_eV_from_528_eV": {"r²SCAN, whole hole": "0.00 0.00 0.00 0.00 0.00 0.03 0.15 0.36 0.50 0.53 0.59 0.89 1.16 1.01 0.76 0.68 0.63 0.52 0.54 0.71 0.78 0.73 0.68 0.63 0.60 0.55 0.50 0.46 0.42 0.42 0.40 0.36 0.30 0.29 0.31 0.31 0.31 0.32 0.35 0.37 0.36", "r²SCAN, half a hole": "0.00 0.00 0.00 0.00 0.02 0.12 0.31 0.45 0.50 0.49 0.60 0.91 1.16 1.06 0.92 0.83 0.71 0.66 0.74 0.83 0.85 0.86 0.84 0.85 0.81 0.72 0.62 0.55 0.56 0.55 0.47 0.39 0.36 0.36 0.35 0.35 0.36 0.39 0.42 0.41 0.38", "LAK, whole hole": "0.00 0.00 0.00 0.00 0.00 0.03 0.17 0.38 0.51 0.53 0.61 0.93 1.13 0.94 0.70 0.65 0.59 0.50 0.53 0.68 0.73 0.69 0.65 0.61 0.58 0.53 0.49 0.45 0.42 0.41 0.40 0.35 0.30 0.29 0.31 0.31 0.30 0.31 0.34 0.36 0.35"}, "peaks_in_eV_(and_Mb)": {"r²SCAN, whole hole": "534.0 (1.17), 537.9 (0.78)", "r²SCAN, half a hole": "534.0 (1.16), 538.3 (0.86), 547.1 (0.42)", "LAK, whole hole": "534.0 (1.13), 537.9 (0.74)"}, "edge_eV": {"r²SCAN, whole hole": 531.24, "r²SCAN, half a hole": 530.86, "LAK, whole hole": 531.18}, "mean_energy_eV": {"r²SCAN, whole hole": 538.31, "r²SCAN, half a hole": 538.41, "LAK, whole hole": 538.28}}, "change_from_the_perfect_film_eV": {"edge": {"r²SCAN, whole hole": -0.48, "r²SCAN, half a hole": -0.7, "LAK, whole hole": -0.44}, "mean energy": {"r²SCAN, whole hole": -0.1, "r²SCAN, half a hole": -0.22, "LAK, whole hole": -0.08}}, "run_times": ["r²SCAN ground state, with core levels and field gradients, in VASP, 2 runs (167 to 168 atoms): 727 to 1,169 s each on 16 vCPUs (AMD EPYC, Intel Xeon).", "r²SCAN single point with a core hole, and its absorption at that density, in VASP, 2 runs (167 to 168 atoms): 1,964 to 1,965 s each on 16 vCPUs (AMD EPYC).", "r²SCAN single point with half a core hole, and its absorption at that density, in VASP, 2 runs (167 to 168 atoms): 2,008 to 2,155 s each on 16 vCPUs (AMD EPYC, Intel Xeon).", "LAK single point with a core hole, and its absorption at that density, in VASP, 2 runs (167 to 168 atoms): 1,758 to 2,780 s each on 16 vCPUs (AMD EPYC, Intel Xeon).", "LAK ground state, with core levels and field gradients, in VASP, 2 runs (167 to 168 atoms): 1,102 to 1,104 s each on 16 vCPUs (AMD EPYC, Intel Xeon)."]}